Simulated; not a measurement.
{"formula": "MoS2", "space_group": "P6_3/mmc", "property": "point defect", "of": {"defect": "interstitial P"}, "method": {"name": "r²SCAN+rVV10 supercell at one k-point, searched from several starting structures in PBEsol, corrected for its size, and set against HSE06's band edges, with the energies of the states that are stable or nearly so from a larger supercell of 114 atoms", "program": "VASP 6.6.1, with our DFT code for the band edges and the permittivity, and pydefect 0.10.1 for the correction", "known_error": "This sort of defect wasn't checked systematically, but donors' levels deeper than 0.1 eV were 0.4 eV from measured ones on average, and anion vacancies' 0.6 eV; formation energies were 0.5 eV off for Schottky and Frenkel pairs, nearly all in halides, and a like calculation of neutral oxygen vacancies was 0.8 eV off; those tests had no larger supercell."}, "notes": ["Charges from +3 to −3 were calculated, in a supercell of 54 atoms whose images lie 9.5 Å apart. There, at one mean-value k-point, away from Γ, VASP relaxed 29 defect structures with PBEsol, and then, with r²SCAN+rVV10, the best at each charge that the defect held. A relaxation stops, often at its first step in the second functional, once it is predicted to gain under 4 meV more in the first or 8 meV in the second, and that gain is counted. One that runs out of steps may have up to 50 meV left. The size correction (after Kumagai and Oba) uses a static permittivity of 5.8 to 14.8 by axis.", "Each charge's spin was chosen at a k-point that splits degenerate levels, and in PBEsol unless another came close there, so a higher one may be the true one. Only its likeliest places were calculated, so a lower one may have been missed. Only the nearest neighbours are listed, so longer bonds may be left out."], "caution": "Some of these results are doubtful; see the notes after them.", "values": {"host_band_gap_eV": 1.47, "stable_charges": null, "transition_levels": [{"charges": "+2/+1", "above_valence_band_eV": null, "below_conduction_band_eV": null}, {"charges": "+1/0", "above_valence_band_eV": null, "below_conduction_band_eV": null}, {"charges": "0/-1", "above_valence_band_eV": 0.09, "below_conduction_band_eV": 1.39, "kind": "shallow acceptor"}], "formation_energy_with_fermi_level_at_valence_band_top_eV": {"+3": 3.41, "+2": 3.38, "+1": null, "0": 3.52, "-1": 3.61}, "formation_energy_with_fermi_level_in_mid_gap_eV": 2.87, "growth_for_these_energies": {"favours_the_defect": "most", "chemical_potentials_from_elements_at_0_K_eV": {"P": 0.0}, "in_equilibrium_with": ["elemental P"]}, "unpaired_electrons": {"+2": 1, "+1": 0, "-1": 0}}, "structure": {"cell": {"a": 3.173, "c": 12.435}, "sites": [["Mo", "2c", "1/3", "2/3", 0.25], ["S", "4f", "1/3", "2/3", 0.6249]], "relaxed_in": "r²SCAN+rVV10", "starting_structure": "a measured one from the Crystallography Open Database"}, "ground_state": {"method": "r²SCAN+rVV10", "program": "our DFT code", "energy_above_hull_meV_per_atom": 0, "magnetic_order": "none"}, "notes_on_the_results": {"notes": ["Aligned by the mean electrostatic potential, HSE06's valence-band top lies 0.28 eV below r²SCAN+rVV10's, and its conduction-band bottom 0.18 eV above r²SCAN+rVV10's, whose gap is 1.02 eV with the supercell's settings. Unless it is said below, a deep level stays put while those edges move, so its depth changes by that edge's shift.", "With r²SCAN+rVV10, VASP also relaxed the states that are stable or nearly so in a larger supercell, of 114 atoms whose images lie 13.8 Å apart, and corrected them likewise. That changed their energies by +0.41 eV at +3, +0.18 eV at +2, +0.05 eV at +1, −0.04 eV at 0 and −0.03 eV at −1. The results include those changes, while the structures, the relaxation that follows a capture and any other state's energy are the first cell's. Counting from the valence-band top, the first cell alone gave (+3/−1) at 0.16 eV. Not all of that is settled. A still larger cell might move (+2/0) by up to as much again, either way.", "The level (0/−1) is shallow: no deeper state of its hole was found by a search that began in PBEsol, and a hydrogen-like model with a calculated band mass of 0.74 free-electron masses binds it by roughly 0.086 eV.", "At a charge of −1, it has 1 S at 1.89 Å, and one S atom has moved 1.3 Å away from it. At a charge of +2, with one unpaired electron and 69% of the atoms' spin on one P and two Mo, it has 6 S at 2.33 to 2.54 Å.", "The following capture's numbers are only for information, and aren't settled, since the energy of one of its two charges isn't. At a charge of +2 the defect can capture an electron from the conduction-band bottom, which frees 1.15 eV. The atoms then move, by 5.8 amu^½ Å in mass-weighted distance, and give 0.12 eV to phonons, so the emission peaks at 1.03 eV. By the forces that set off that motion, the phonons' mean energy is 22 meV, and so the Huang–Rhys factor is 5.5. That makes the band 0.12 eV wide at half its height in the cold, and 0.19 eV at 300 K. The two states' parabolas cross 2.2 eV up, which is the classical barrier to capture without light. Any error in HSE06's gap passes into these energies. This capture is at the level (+2/+1), 0.32 eV above the valence-band top and 1.15 eV below the conduction-band bottom. That isn't among the levels above, since the state at a charge of +1 misses being stable by 0.25 eV where it comes nearest. In that state, it has 6 S at 2.29 to 2.69 Å.", "The closed shell at a charge of +1 came out unstable beside a stable open one, from whose structure it wasn't started. So a lower form or spin of it may have been missed, and its energy and levels aren't settled.", "These numbers aren't settled, and are only for information. The charges that came out stable are +2, 0 and −1. With the Fermi level at the valence-band top, the formation energy came out at 3.70 eV at a charge of +1 and 8.28 eV at −3. Counted from the valence-band top, the runs put the level (+2/0) at 0.07 eV.", "With the Fermi level at the valence-band top, the formation energy is 6.78 eV at a charge of −2. By these runs that charge is never stable, and in a larger cell the defect may not keep it.", "This defect has no settled list of stable charges in r²SCAN+rVV10, so the functionals aren't compared on those, or on whether it has donor or acceptor levels. No level has a value in two of them. These results aren't independent: the hybrid starts from r²SCAN+rVV10's structures and spins and tries no other charge, and r²SCAN+rVV10 takes HSE06's band edges. The defect wasn't calculated in DD-RSH-CAM.", "Across a series of dopants between the atoms in this crystal, r²SCAN+rVV10 and HSE06 mostly agree on the trend of the levels that both give as values. Among 18 dopants, 64 pairs of those levels have the same charges and lie at least 5% of the gap apart in some functional, and both put 55 of these pairs in the same order. That leaves out any level that one of them doesn't settle, on which they may agree less. On whether a dopant can turn positive, negative, both or neither anywhere in the gap, they agree for 22 of the 23 whose stable charges both give. DD-RSH-CAM has too few of those levels to be compared.", "The remaining notes are on the crystal's structure and ground state.", "At its size, the gap in r²SCAN+rVV10 is typically 20 to 40% too narrow, by our tests, and can be under half the real one."]}, "run_times": {"this_property": ["Our DFT code, r²SCAN single point, 2 runs (6 atoms): 4 s (98 k-points) and 9 s (432 k-points) on 4 vCPUs (Intel Xeon).", "Our DFT code, r²SCAN single point with band energies, 4 runs (6 atoms): from 7 s (98 k-points, bands at 8 k-points) to 11 s (98 k-points, bands at 79 k-points) on 4 vCPUs (Intel Xeon), summing to 34 s.", "Our DFT code, HSE06 single point with band energies (6 atoms, 243 k-points, bands at 4 k-points): 47 s on 16 vCPUs (Intel Xeon).", "Our DFT code, r²SCAN DFPT Γ-point phonons, permittivity and Born charges with their ground state (6 atoms, 243 k-points, further k-points of its own for the field's response): 12 s on 16 vCPUs (Intel Xeon).", "pydefect, finite-size charge corrections, 40 runs: 2 to 3 s each on 4 vCPUs (AMD EPYC), summing to 94 s.", "Its runs, timed or not, include those on the perfect crystal, and any on an element, but not those behind its hull of competing phases."]}}